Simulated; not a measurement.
{"formula": "Fe2CoB2", "space_group": "P4/mbm", "property": "magnetocrystalline anisotropy and orbital moments", "method": {"name": "r²SCAN with spin–orbit coupling, in the projected form, by second variation, summed by tetrahedra, without the spins' canting", "program": "dft", "known_error": "On 20 ferromagnetic metals in our tests, given their measured structures and orders, it had the measured easy direction for 16 and the anisotropy constant within a factor of two for 10, but another order can reverse its sign. r²SCAN has no unique form for spins that can tilt. On 60 random magnets with small cells, in the DFT code but with smearing, older PAW data and coarser k-meshes, the spin–orbit part in its multicollinear form, which we trust less, differed from the projected form's by a median of 21%, and had the other sign for 6."}, "notes": ["The anisotropy field is 2K/M, the magnetic hardness is √(K/μ₀M²), and the bound on the energy product is for a coercivity as large as that field.", "The anisotropy is for 0 K, and includes the dipolar energy. We haven't tested the orbital moments against measurements.", "The remaining notes are on the crystal's structure and ground state.", "r²SCAN puts the magnetic metals Cr, Fe and Co too low in energy beside many of their compounds, so one that has been made can seem unstable, most of all where that element is among its competing phases.", "r²SCAN can give a metal moments that are too large, or that the real one lacks, and can choose the wrong order."], "caution": "Some of these results are doubtful; see the notes after them.", "values": {"anisotropy_constant_MJ_per_m3": 0.59, "anisotropy_energy_meV_per_magnetic_atom": 0.053, "easy_axis": "c", "direction_is_clear_of_the_k_point_error": true, "anisotropy_field_T": 0.88, "magnetic_hardness_parameter": 0.51, "bound_on_the_energy_product_kJ_per_m3": 557, "spin_magnetisation_T": 1.67, "orbital_moments_μB": {"spins along c": {"Fe": 0.042, "Co": 0.06, "B": -0.002}, "spins along a": {"Fe": 0.036, "Co": 0.06, "B": -0.003}}}, "structure": {"cell": {"a": 5.461, "c": 2.908}, "sites": [["Fe", "4g", 0.1742, 0.6742, 0], ["Co", "2b", 0, 0, 0.5], ["B", "4h", 0.3833, 0.8833, 0.5]], "relaxed_in": "r²SCAN", "starting_structure": "a calculated one from the Alexandria database"}, "ground_state": {"method": "r²SCAN", "program": "dft", "energy_above_hull_meV_per_atom": 27, "magnetic_order": "ferromagnetic"}, "notes_on_the_results": {"notes": ["Spin–orbit coupling is added to the collinear state by second variation. In r²SCAN the spin moments within atomic spheres are Fe 2.35, Co 1.71, B −0.05 μB. The magnetic atoms are taken to be those of Fe and Co.", "The easy axis is c. Spins at right angles to it, along a, cost 0.053 meV per magnetic atom more, so K = 0.59 MJ/m³, to within about 0.03 from the k-points and how they are summed.", "In meV per magnetic atom, the energy along a less that along c is made of +0.060 from spin–orbit coupling in second variation with smearing, −0.005 from removing the smearing and −0.002 from the dipolar fields between the atoms (without a sample's shape). Half the change in each element's spin–orbit energy is Fe −0.116, Co +0.176, B +0.000. That splits what two elements cause together equally between them, and would add up to the first part if second order were exact.", "Orbital moments are means over a site's atoms, projected on orthogonalised (Löwdin) atomic orbitals, in second variation, and positive where parallel to the atom's spin.", "The elements' parts nearly cancel, so second variation may be far off a self-consistent result.", "The dipolar part is summed over the spin density of the run without spin–orbit coupling. It leaves out each atom's field on itself, taking an atom to be all the points that lie nearest to it.", "In its projected form, r²SCAN sees the spin density only along the direction that is being tested, so a tilt of the spins away from that direction has no exchange field. Symmetry lets the spins cant when they lie along some of these directions. The projected form leaves out the energy of that canting, which can exceed the whole anisotropy, and reverse its sign.", "The finest k-mesh has 4,000 points. The directions' energies are summed on it by tetrahedra, which have no smearing but converge more slowly with the k-mesh. The density, the spin and orbital moments and the elements' shares have a Gaussian smearing of 0.1 eV. The PAW data and the cutoff, of 561 eV, are the defaults of the DFT code."]}, "run_times": {"this_property": ["r²SCAN single point (10 atoms, 500 k-points, spin-polarised): 12 s on 4 vCPUs (Intel Xeon).", "NumPy and SciPy, dipolar sum over the spin density: 3 s on 4 vCPUs (Intel Xeon).", "r²SCAN single point with force-theorem magnetic anisotropy, continued from the converged state (10 atoms, 500 k-points, 4,000-point k-mesh for the non-self-consistent bands, spin-polarised): 2.3 min on 4 vCPUs (Intel Xeon).", "Together these used 10 vCPU-minutes."]}}